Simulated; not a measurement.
{"formula": "URuH6", "space_group": "R-3m", "property": "relaxed structure and formation energy", "method": {"name": "r²SCAN", "program": "dft", "known_error": "On compounds of Pa to Cm in our tests, with or without rVV10, it missed over 50 measured formation enthalpies by 0.07 to 0.08 eV per atom and 147 volumes by 2.2% on average. Its competing phases and elements may have used any of our builds. Put on one zero, their energies agreed within 0.13 meV per atom in nine of ten, but about one magnetic run in fifty ended in another state."}, "notes": ["A learned potential took the relaxation's first steps, and DFT finished it. No distortion of lower symmetry was looked for, except any that an order of spins or orbitals brings, so the crystal may be unstable against one.", "The values with spin–orbit coupling rest on a further run, with no atom moved and the spins started along c. All the others leave it out. With Pa to Cm we haven't tested the coupling's effect on the formation energy against measurement, and it can differ much between functionals and between programs.", "The hull is built from a list of measured and predicted phases of these elements, in the same method. Most of those were relaxed by a learned potential and then loosely by DFT, which in a few left the potential's cell as it was.", "In our tests the cohesive energies of 22 transition metals missed by 0.4 eV per atom on average, and a compound carries its elements' errors in proportion.", "In our tests the cohesive energies of Th to Cm missed by up to 1 eV per atom.", "The formation energy leaves out zero-point energy, which matters with so much hydrogen.", "Our list of phases has no other structure of this formula, so none was compared.", "A partly filled 5f shell has several states in r²SCAN, and a calculation can end in one that is up to 0.1 eV per atom above the lowest, with another gap and another ranking of the magnetic orders.", "The moments on uranium are the spins alone, without the orbital moment, which opposes the spin and is usually as large or larger. The real moments on uranium, and their order, may be quite different, or they may vanish.", "Uranium has no stable isotope, so this crystal is radioactive.", "r²SCAN can choose the wrong magnetic order, or give one to a crystal that really has none."], "caution": "Some of these results are doubtful; see the notes after them.", "values": {"formation_energy_eV_per_atom": -0.28, "energy_above_hull_meV_per_atom": 2, "cohesive_energy_eV_per_atom": 3.5, "band_gap_eV": 0.42, "gap_is_direct": false, "least_direct_gap_eV": 0.54, "density_g_per_cm3": 8.9, "volume_Å3_per_atom": 8.05, "magnetic_order": "ferromagnetic", "kind_of_order_is_decided_in_this_method": false, "net_moment_μB_per_formula_unit": 2.0, "formation_energy_with_spin_orbit_eV_per_atom": -0.28, "band_gap_with_spin_orbit_eV": 0.33, "dimensions_of_bonding": 3, "is_polar": false, "nearest_neighbours_Å": {"Ru–H": 1.67, "U–H": 2.41}, "neighbours": {"U": "12 H at 2.41 Å and 6 Ru at 3.18 Å", "Ru": "6 H at 1.67 Å and 6 U at 3.18 Å [RuH₆ octahedron]", "H": "1 Ru at 1.67 Å and 2 U at 2.41 Å"}, "lowest_mixture_of_other_formulas": [{"formula": "URuH5", "space_group": "Immm", "share_of_atoms": 0.875, "formation_energy_eV_per_atom": -0.323, "structure_is_from": "Alexandria"}, {"formula": "H2", "share_of_atoms": 0.125}], "energy_above_that_mixture_meV_per_atom": 2}, "structure": {"cell": {"a": 4.409, "c": 11.478}, "sites": [["U", "3a", 0, 0, 0], ["Ru", "3b", 0, 0, 0.5], ["H", "18h", 0.1521, 0.8479, 0.2483]], "relaxed_in": "r²SCAN", "before_relaxation": {"source": "a calculated one from the Alexandria database", "left_out_as_compressed": true, "compared_with": "the relaxed cell, which is over 3% larger"}}, "notes_on_the_results": {"notes": ["Opposed spins lay about as low or lower in the rougher runs, and that order may not have been relaxed in the structure by which parallel spins then gained, so the kind of order isn't decided.", "Through its 12 H, U shares edges with 6 U and 6 Ru. Through its 6 H, Ru shares edges with 6 U.", "The formation energy is relative to α-U, hcp Ru and H₂ molecules.", "A distortion to a lower symmetry strains the crystal by up to 2.0% and shifts atoms by up to 0.05 Å, which is averaged out in the structure that is given. Before that averaging, U has 12 H (8 at 2.40 and 4 at 2.44 Å).", "The band gap is indirect, from the zone-boundary point k = (0, 0, 1.5) to the zone-boundary point k = (0, 0.5, 1). Both edges of the gap belong to the majority spin. The least direct gap within one spin lies at a point near k = (0.31, 0.31, 0.04). r²SCAN puts the filled 5f levels of uranium too high and the empty ones too low, so the real gap may be much wider than r²SCAN's. Here k is in the reciprocal axes of the conventional cell.", "Spin–orbit coupling changes the gap by at most a third, and on average narrows the direct gaps by under a third of the least one, so the bands are taken not to be inverted by it."]}, "run_times": {"relaxation_and_ground_state": ["The learned potential PET-OMat, first guess at the structure, which DFT may not use (8 atoms): 11 s on 4 vCPUs (AMD EPYC).", "r²SCAN single point, 8 runs (8 atoms): from 9 s (9×9×9 k-mesh, light settings) to 52 s (11×11×11 k-mesh, spin-polarised) on 4 vCPUs (Intel Xeon), summing to 3.1 min.", "r²SCAN single point, 8 runs (spin-polarised): from 12 s (16 atoms, 392 k-points, light settings) to 57 s (32 atoms, 256 k-points, light settings) on 16 vCPUs (Intel Xeon), summing to 3.8 min.", "r²SCAN relaxation, 5 runs (spin-polarised): from 37 s (8 atoms, 9×9×9 k-mesh, 8 steps) to 5.0 min (32 atoms, 216 k-points, 7 steps) on 16 vCPUs (Intel Xeon), summing to 11 min.", "r²SCAN single point (16 atoms, 392 k-points, spin-polarised, light settings): 8 s on 16 vCPUs (Intel Xeon).", "r²SCAN single point with band energies, 3 runs (8 atoms, 576 k-points, spin-polarised): from 8 s (bands at 15 k-points) to 17 s (bands at 478 k-points) on 16 vCPUs (Intel Xeon), summing to 35 s.", "r²SCAN single point with band energies (8 atoms, 196 k-points, bands at 17 k-points, spin-polarised): 14 s on 4 vCPUs (Intel Xeon).", "r²SCAN+SOC single point with band energies, 2 runs (8 atoms, 196 k-points): 8 s (bands at 17 k-points) and 11 s (with a search for the band edges over many further k-points) on 16 vCPUs (Intel Xeon).", "Together these used 4.6 vCPU-hours."]}}